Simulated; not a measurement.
{"formula": "CsTi3O(PO4)(P2O7)2", "space_group": "Cm", "property": "orbital make-up of the electronic states", "method": {"name": "r²SCAN, with Löwdin's projections of the states", "program": "our DFT code", "known_error": "In our tests on 61 crystals, our DFT code and VASP agreed within 0.05 eV on a centre and 1 point on a share nine times in ten, but another choice of orbitals often changes a share by 10 to 60% of itself, and typically moves a centre by 0.1 eV, or by 0.3 for an early metal's d and 0.7 for a metal's p."}, "notes": ["Our DFT code projects the states on free atoms' orbitals, made orthogonal by Löwdin's method, and our own script averages over energy, so counts and shares are approximate.", "A shell's centre is the mean energy of the middle 80% of its filled states, over all its element's atoms, and its marks are the means around their 10% and 90% points. Its count includes its share of the bonds, so a formally empty shell has one too.", "What a shell has below the lowest energy that is counted, as in the 2s bands of N, O and F, is left out, so its count can be short.", "Energies are from the valence-band top, and states are counted down to −12 eV, or −17 for Cs 5p. A shell may have gaps between its marks, so its centre is a mean and needn't be a level. Weight in a distant band can pull a mark far out, and the centre too.", "The shares of the highest filled and the lowest empty state are means over any states that are degenerate with them. Those within 0.3 eV can differ, since a flatter band nearby can outweigh that state.", "The rest of the states lies in shells that aren't named, such as most elements' outer s, or in no orbital, as between the atoms. Most metals' empty p shells aren't projected on, so their neighbours' counts and shares take in part of that weight.", "The empty d shell of Cs isn't projected on, so the other atoms' shares take in part of that weight.", "These states are calculated without spin–orbit coupling, which would split Cs 5p.", "The remaining notes are on the crystal's structure and ground state.", "In a wide-gap oxide of Ti, V, Nb, Ta, Mo or W, the gap in r²SCAN is typically 0 to 15% below the measured edge of absorption, by our tests."], "values": {"filled_shells": {"Cs 5p": {"electrons_per_atom": 6.0, "centre_eV": -5.78, "lower_mark_eV": -6.0, "upper_mark_eV": -4.9}, "Ti 3d": {"electrons_per_atom": 1.9, "centre_eV": -3.61, "lower_mark_eV": -6.7, "upper_mark_eV": -1.1}, "P 3p": {"electrons_per_atom": 1.1, "centre_eV": -5.23, "lower_mark_eV": -8.1, "upper_mark_eV": -2.2}, "O 2p": {"electrons_per_atom": 5.0, "centre_eV": -2.83, "lower_mark_eV": -6.4, "upper_mark_eV": -0.5}}, "shares_within_0.3_eV_of_the_valence_band_top_percent": {"O 2p": 97, "Ti 3d": 1, "the rest": 1}, "shares_within_0.3_eV_of_the_conduction_band_bottom_percent": {"Ti 3d": 83, "O 2p": 12, "P 3p": 2, "the rest": 3}, "shares_of_the_highest_filled_state_percent": {"O 2p": 99, "Ti 3d": 1, "the rest": 1}, "shares_of_the_lowest_empty_state_percent": {"Ti 3d": 83, "O 2p": 10, "P 3p": 4, "the rest": 4}}, "structure": {"cell": {"a": 9.378, "b": 14.194, "c": 6.338, "beta": 105.8}, "sites": [["Cs", "2a", -0.0006, 0, 0.002], ["Ti", "2a", 0.3319, 0, 0.6798], ["Ti", "4b", 0.2309, 0.3769, 0.3431], ["P", "2a", 0.4283, 0, 0.221], ["P", "4b", 0.0975, 0.185, 0.5246], ["P", "4b", 0.1338, 0.3537, 0.794], ["O", "2a", 0.3251, 0, 0.3718], ["O", "2a", 0.3287, 0, 0.9845], ["O", "2a", 0.7829, 0, 0.3394], ["O", "4b", 0.024, 0.4109, 0.2623], ["O", "4b", 0.0965, 0.2454, 0.7384], ["O", "4b", 0.1717, 0.2408, 0.3825], ["O", "4b", 0.1792, 0.0954, 0.6191], ["O", "4b", 0.2177, 0.3558, 0.0341], ["O", "4b", 0.2345, 0.3878, 0.6584], ["O", "4b", 0.4374, 0.3374, 0.4119], ["O", "4b", 0.4864, 0.0955, 0.7432]], "relaxed_in": "r²SCAN", "starting_structure": "a calculated one from the Materials Project"}, "ground_state": {"method": "r²SCAN", "program": "our DFT code", "energy_above_hull_meV_per_atom": 0, "magnetic_order": "none"}, "notes_on_the_results": {"notes": ["The highest energy at which Cs 5p holds most of the states is −5.76 eV, with no empty range between that and the next filled states."]}, "run_times": {"this_property": ["Our DFT code, r²SCAN single point with density of states (28 atoms, 4×4×4 k-mesh, 576-point k-mesh for the density of states): 2.1 min on 16 vCPUs (AMD EPYC)."]}}